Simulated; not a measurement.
{"formula": "Sb4Se3S3", "space_group": "P2_1/m", "property": "core-level binding energy in X-ray photoemission", "of": {"line": "Sb 3d5/2"}, "method": {"name": "HSE06 without the valence electrons' spin–orbit coupling, with a core electron taken out of one atom in a supercell of 60 atoms, and the valence electrons relaxed (ΔSCF)", "program": "dft", "known_error": "In our tests without moments, this calculation in HSE06 put 15 measured lines of elements past Ti too low by 0.4 to 2.8 eV, so only differences between one element's crystals should be set against measurements."}, "notes": ["The hole leaves the supercell charged. The DFT code adds 0.14 eV for its periodic images, with the electrons' permittivity of 8.6 to 14.6 that it gives in r²SCAN.", "Counted from the valence band's top, an energy tells as much of that top as of the atom's charge, and a spectrum that is counted from the Fermi level would lie higher.", "The sites of Sb are numbered as the structure lists them, and a value without a site is the mean over its atoms.", "The energies are the calculation's own, with no measured line to set their scale. In the supercell, the DFT code's search for a lower state of the electrons was off. Satellites, vibrations and surfaces are left out.", "The remaining notes are on the crystal's structure and ground state.", "Without spin–orbit coupling, a narrow gap in r²SCAN+rVV10 of a compound of Sb, Te, Hg or Tl can be too wide as well as too narrow."], "structure": {"cell": {"a": 11.366, "b": 3.913, "c": 11.876, "beta": 91}, "sites": [["Sb", "2e", 0.0246, 0.25, 0.3555], ["Sb", "2e", 0.4655, 0.25, 0.858], ["Sb", "2e", 0.6762, 0.25, 0.5312], ["Sb", "2e", 0.8296, 0.25, 0.0269], ["Se", "2e", 0.443, 0.25, 0.3698], ["Se", "2e", 0.697, 0.25, 0.2094], ["Se", "2e", 0.817, 0.25, 0.7128], ["S", "2e", 0.0586, 0.25, 0.8836], ["S", "2e", 0.1237, 0.25, 0.5415], ["S", "2e", 0.3784, 0.25, 0.0462]], "relaxed_in": "r²SCAN+rVV10", "starting_structure": "an ordered model of a disordered alloy, made by putting other elements into a structure from the Materials Project or the Crystallography Open Database and relaxing it with the learned potential PET-OMat"}, "values": {"binding_energy_from_the_valence_band_top_eV": 525.8, "binding_energy_from_the_valence_band_top_by_site_eV": {"Sb1": 525.78, "Sb2": 525.78, "Sb3": 525.71, "Sb4": 525.91}, "counted_from": "the valence band's top"}, "ground_state": {"method": "r²SCAN+rVV10", "program": "dft", "energy_above_hull_meV_per_atom": 1, "magnetic_order": "none"}, "notes_on_the_results": {"notes": ["The same calculation in plain r²SCAN gives a mean of 528.47 eV. Part of that difference is the core's own, and alike in all of the element's crystals.", "The energies include +0.13 eV, by which a finer search of the k-points moves their zero in the ground state's own functional."]}, "run_times": {"this_property": ["HSE06 single point (20 atoms, 12 k-points): 30 s on 16 vCPUs (AMD EPYC).", "r²SCAN DFPT permittivity and Born charges with their ground state (20 atoms, 81 k-points, further k-points of its own for the field's response): 2.9 min on 16 vCPUs (AMD EPYC).", "pydefect, image-charge correction: 1 s on 4 vCPUs (Intel Xeon).", "HSE06 ΔSCF core-level binding energy from a ground state and a spin-polarised core-hole run, 4 runs (60 atoms, 4 k-points): 29 to 41 min each on 32 vCPUs (Intel Xeon), summing to 2.3 h.", "r²SCAN+rVV10 single point (20 atoms, 12 k-points): 9 s on 4 vCPUs (AMD EPYC).", "r²SCAN single point (20 atoms, 12 k-points): 10 s on 4 vCPUs (AMD EPYC).", "r²SCAN ΔSCF core-level binding energy from a ground state and a spin-polarised core-hole run, 4 runs (60 atoms, 4 k-points): 99 s to 2.2 min each on 16 vCPUs (AMD EPYC), summing to 8.1 min.", "Together these used 75 vCPU-hours."]}}